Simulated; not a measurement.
{"formula": "Sr2CeTa2N6", "space_group": "I4/mmm", "property": "electric field gradients and quadrupole couplings", "method": {"name": "r²SCAN", "program": "dft", "known_error": "In our tests on 74 crystals, 83 quadrupole couplings of various elements lay typically 10% from the measured ones, and within 25% four times in five, though small ones can be far off."}, "notes": ["The gradients are for atoms at rest. Vzz is the tensor's principal value of largest size. A coupling is the size of eQVzz/h, for the isotope's tabulated quadrupole moment Q (Stone, IAEA, INDC(NDS)-0833, 2021). A site's number counts its element's sites in the structure's order.", "Spin–orbit coupling is left out, which can move the gradients at and beside Ce and Ta. In our tests it moved some heavy elements' by next to nothing, and Bi's in Bi₂Se₃ by over half.", "The remaining notes are on the crystal's structure and ground state.", "The gap in r²SCAN is typically 20 to 30% too narrow, by our tests."], "values": {"sites": {"Sr": {"Vzz_1e21_V_per_m2": -0.59, "asymmetry": 0.0, "isotope": "87Sr", "quadrupole_coupling_size_MHz": 4.32, "highest_NQR_line_MHz": 0.72}, "Ce": {"Vzz_1e21_V_per_m2": -0.88, "asymmetry": 0.0}, "Ta": {"Vzz_1e21_V_per_m2": 27.2, "asymmetry": 0.0, "isotope": "181Ta", "quadrupole_coupling_size_MHz": 2086, "highest_NQR_line_MHz": 447}, "N1": {"Vzz_1e21_V_per_m2": -2.31, "asymmetry": 0.0, "Vzz_axis": "along c (towards a neighbouring Ta)", "isotope": "14N", "quadrupole_coupling_size_MHz": 1.14, "highest_NQR_line_MHz": 0.857}, "N2": {"Vzz_1e21_V_per_m2": -0.66, "asymmetry": 0.66, "Vzz_axis": "at right angles to c", "isotope": "14N", "quadrupole_coupling_size_MHz": 0.324, "highest_NQR_line_MHz": 0.296}}}, "structure": {"cell": {"a": 3.981, "c": 20.696}, "sites": [["Sr", "4e", 0, 0, 0.1866], ["Ce", "2a", 0, 0, 0], ["Ta", "4e", 0, 0, 0.4022], ["N", "4e", 0, 0, 0.3115], ["N", "8g", 0, 0.5, 0.0718]], "relaxed_in": "r²SCAN", "starting_structure": "a calculated one, made by putting other elements into a structure from the Materials Project or the Crystallography Open Database and relaxing it with the learned potential PET-OMat"}, "ground_state": {"method": "r²SCAN", "program": "dft", "energy_above_hull_meV_per_atom": 0, "magnetic_order": "none"}, "notes_on_the_results": {"notes": ["By Löwdin's projections, N1's p orbital along the axis of Vzz holds 1.39 electrons, and the two across it 1.38 each on average; N2's p orbital along the axis of Vzz holds 1.40 electrons, and the two across it 1.39 each on average. These counts move charge from anions to cations, so they compare only between sites with like neighbours, and to about 0.03 electron. In our tests an imbalance of under 0.2 electron followed the gradient poorly."]}, "run_times": {"this_property": ["r²SCAN single point with electric field gradients (11 atoms, 256 k-points): 21 s on 4 vCPUs (Intel Xeon).", "r²SCAN single point (11 atoms, 256 k-points): 25 s on 4 vCPUs (Intel Xeon).", "Together these used 3.1 vCPU-minutes."]}}